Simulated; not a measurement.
{"formula": "GaSb0.489As0.511", "space_group": "F-43m", "property": "random alloy", "of": {"alloy": "GaSb1-xAsx", "x": 0.511}, "method": {"name": "r²SCAN+rVV10 on a special quasirandom cell of 90 atoms, at 0 K and without the entropy of mixing; the gap is HSE06's without spin–orbit coupling, self-consistent on one k-point, plus what a dense mesh adds in the end members, and with degenerate band edges averaged", "program": "The DFT code, and icet 4.0 for the arrangement", "known_error": "In our tests on 14 alloys of tetrahedral semiconductors, the gap (with spin–orbit coupling, where that was calculated) was on average 0.2 eV narrower than the measured one (mostly at low temperature); outside the nitrides the bowing was on average 0.1 eV off, and usually too small; and six alloys' interaction parameters lay on average 0.03 eV from those fitted to phase diagrams, usually above."}, "notes": ["The distances are means over each shared site's 4 nearest atoms.", "Our list of phases has no other structure of this formula, so none was compared."], "values": {"band_gap_eV": 0.89, "band_gap_with_spin_orbit_eV": 0.73, "gap_type": "direct", "valence_top_at": "Γ", "conduction_bottom_at": "Γ", "gaps_to_the_conduction_edge_at_other_points_eV": {"L": 1.24}, "bowing_at_this_x_eV": 1.12, "end_members_gaps_in_this_structure_eV": {"GaSb": 0.87, "GaAs": 1.45}, "mixing_energy_meV_per_atom": 25.4, "interaction_parameter_eV_per_shared_site": 0.203, "formation_energy_eV_per_atom": -0.301, "density_g_per_cm3": 5.5, "volume_Å3_per_atom": 25.29, "volume_above_vegards_law_percent": 0.0, "mean_nearest_neighbour_distances_Å": {"Ga–Sb": 2.62, "Ga–As": 2.48}}, "structure": {"cell": {"a": 5.871}, "sites": [["Ga", "4a", 0, 0, 0], [{"Sb": 0.489, "As": 0.511}, "4c", 0.25, 0.25, 0.25]], "relaxed_in": "r²SCAN+rVV10", "starting_structure": "one between the relaxed GaSb and GaAs, both begun in the structure of GaSb, which is a calculated one from the Materials Project"}, "ground_state": {"method": "r²SCAN+rVV10", "program": "dft", "energy_above_hull_meV_per_atom": 25}, "notes_on_the_results": {"notes": ["The gap with spin–orbit coupling is HSE06's, less the 0.16 eV that the coupling takes from r²SCAN+rVV10's gap in this cell.", "The structure is the supercell's average, in GaSb's symmetry, and the atoms lie up to 0.25 Å from its sites. A learned potential took the relaxation's first steps, and DFT finished it.", "The formation energy is relative to α-Ga, rhombohedral Sb and grey As."]}, "run_times": {"this_property": ["r²SCAN+rVV10 single point, 7 runs (2 atoms): from 2 s (6×6×6 k-mesh) to 8 s (9×9×9 k-mesh) on 4 vCPUs, summing to 36 s.", "r²SCAN+rVV10 relaxation, 2 runs (2 atoms, 7×7×7 k-mesh, 4 steps): 6 to 8 s each on 4 vCPUs.", "r²SCAN+rVV10 relaxation (90 atoms, 2×2×2 k-mesh, 4 steps): 10 min on 16 vCPUs (AMD EPYC).", "r²SCAN+rVV10 single point with band energies, 6 runs (2 atoms): from 2 s (6×6×6 k-mesh, bands at 68 k-points) to 14 s (7×7×7 k-mesh, bands at 83 k-points) on 4 vCPUs, summing to 29 s.", "r²SCAN+rVV10 single point with band energies (90 atoms, 1 k-point, bands at 9 k-points): 12 min on 16 vCPUs (Intel Xeon).", "r²SCAN+rVV10+SOC single point with band energies, 4 runs (2 atoms): from 7 s (6×6×6 k-mesh, bands at 8 k-points) to 12 s (6×6×6 k-mesh, with a search for the band edges) on 4 vCPUs, summing to 36 s.", "r²SCAN+rVV10+SOC single point with band energies (90 atoms, 1 k-point, bands at 1 k-point): 18 min on 32 vCPUs (AMD EPYC).", "The learned potential PET-MAD, relaxations of the shaken end members, with the choice of their supercell (90 atoms): 40 s on 4 vCPUs (AMD EPYC).", "HSE06 single point with band energies, 4 runs (2 atoms, bands at 4 k-points): from 9 s to 22 s (both of those: 7×7×7 k-mesh) on 16 vCPUs (AMD EPYC), summing to 51 s.", "icet and the learned potential PET-MAD, search for a special quasirandom structure, and its relaxation to start DFT from (90 atoms): 38 s on 4 vCPUs (AMD EPYC).", "HSE06 single point with unfolded bands (90 atoms, 1 k-point, bands at 3 k-points): 16 min on 32 vCPUs (AMD EPYC).", "Together these used 25 vCPU-hours.", "Of these, the runs added for a random alloy's supercell used 25 vCPU-hours.", "Its runs, timed or not, include those on its pure end members."]}}